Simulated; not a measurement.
{"material": "amorphous Lu₀.₈Ti₀.₂O₁.₆ on Si", "family": "amorphous insulators on silicon, germanium and other cubic channels", "design": {"channel": "Si", "host": "Lu", "guest": "Ti", "share": 0.2, "nitrogen": 0}, "what": "one periodic stack of amorphous Lu₀.₈Ti₀.₂O₁.₆ and Si(001), with two interfaces", "formula": "Lu36Ti9O88Si88", "method": "A stack is periodic, with two abrupt interfaces on Si(001), and has no native oxide, interlayer, hydrogen or fixed charge. The insulator has just enough extra anions to take the electrons of the faces' cut bonds. The insulator was melted and quenched between the faces by the learned potential PET-MAD, with every mass set to 25 u, under restraints that keep the channel whole, its back bonds free of anions, the anions apart and the film unpolarised. Then r²SCAN relaxed it for up to about eight steps at one k-point, with the channel's inner planes held, and lined up the two sides by the potentials at their atoms. The insulator's edges are medians over 6 cells of the glass alone, which PET-MAD quenched and r²SCAN relaxed. They are from PBE0 with 1/ε∞ of exact exchange, in one snapshot of PET-MAD's zero-point and 300 K vibrations. The channel's edges are HSE06's at r²SCAN's lattice, with the valence edge raised as spin–orbit coupling raises r²SCAN's. The code is our DFT code, but for the channel's lattice and spin–orbit shift and the glass's ε∞, which are VASP's.", "check_against_measurements": {"summary": "This method failed its check, against internal photoemission from one group on 12 channels and photoemission from seven groups on silicon. Between channels, a change in the insulator's conduction edge over the channel's valence edge was 0.68 eV off (root mean square), where 0.5 was allowed and predicting no change gives 0.70. A change of insulator was 0.69 eV off for electrons, against 0.64, and 0.87 for holes, against 0.92. Without silica, both were about twice as far off as predicting no change. Against internal photoemission, the conduction edges of insulators other than silica lay 0.5 eV too low on silicon, on average, and 0.5 eV too high on germanium. Barriers for holes were 0.7 eV too high on average, and Al₂O₃'s and HfO₂'s on silicon 0.9 to 2.3 eV too high. Nine of the alloy channels weren't compared, SiGe among them. The channel's gap, which the barrier for electrons subtracts, is unchecked, as are the density, the permittivity and the bonds.", "properties": {}}, "caveats": ["The potential feels no long-range field, and it sets where the ions near the interface end up, and so the interface's dipole. Melting eight pairs again in r²SCAN moved their mean barriers by up to 0.7 eV, and the standard errors leave that out.", "A stack has a gap if r²SCAN gives it over 0.3 eV at its one k-point. The others are averaged in, and the mean is unsound if they are the majority.", "By our own rule, a cell is partly crystallised if its cations' strongest Bragg peak is over half a perfect crystal's. Glassy ones have 0.15 to 0.4 of it, and some lie between.", "The hybrid's gaps of these glasses can miss those of real films by about 2 eV either way. Silica's is 9.9 eV against a measured 8.9 (Afanas'ev and Stesmans, 2000)."], "against_photoemission": "This very pair wasn't compared. In the check's Lu₂O₃ on Si, the insulator's conduction edge over the channel's valence edge is 0.32 eV below one group's measured value, and the barrier for holes is 0.57 eV above what follows from that group's gap of the insulator. This design may miss by another amount.", "this_stack": {"electron_barrier_ev": 1.476, "hole_barrier_ev": 2.979, "r2scan_gap_at_one_k_point_ev": 1.224}, "mean_of_all_stacks": {"electron_barrier_ev": 1.556, "hole_barrier_ev": 2.899, "percent_with_a_gap": 90.0}, "partly_crystallised": false, "strongest_bragg_peak_of_the_cations": 0.41, "mean_atom_of_the_channel_faces": {"bonds_to_insulator_anions": 2.0, "bonds_to_insulator_cations": 0.0, "bonds_along_the_face": 0.0, "share_with_under_four_bonds": 0.0}, "largest_force_left_ev_angstrom": 0.172, "quench_ps": 14.4, "structure_from_learned_potential": {"lattice_angstrom": [[10.88, 0.0, 0.0], [0.0, 10.88, 0.0], [0.0, 0.0, 30.599]], "sites_fractional": [["Si", 0.0221, 0.0184, 0.446], ["Si", 0.2386, 0.2195, 0.4465], ["Si", 0.0274, 0.5259, 0.4492], ["Si", 0.249, 0.7157, 0.4425], ["Si", 0.5187, 0.0199, 0.4389], ["Si", 0.7368, 0.2296, 0.4481], ["Si", 0.5127, 0.5191, 0.4453], ["Si", 0.7232, 0.7309, 0.4414], ["Si", 0.1303, 0.3758, 0.4053], ["Si", 0.3755, 0.1267, 0.3974], ["Si", 0.1315, 0.8695, 0.4045], ["Si", 0.3778, 0.6128, 0.3952], ["Si", 0.6296, 0.3772, 0.4047], ["Si", 0.88, 0.1259, 0.4009], ["Si", 0.6232, 0.8728, 0.3961], ["Si", 0.8792, 0.6241, 0.4031], ["Si", 0.0027, 0.2548, 0.3575], ["Si", 0.2491, 0.9955, 0.3561], ["Si", 0.0008, 0.7526, 0.3576], ["Si", 0.2465, 0.4923, 0.3548], ["Si", 0.5039, 0.2556, 0.3566], ["Si", 0.7532, 0.0021, 0.3554], ["Si", 0.4967, 0.7485, 0.3537], ["Si", 0.7537, 0.4988, 0.3576], ["Si", 0.125, 0.125, 0.3111], ["Si", 0.375, 0.375, 0.3111], ["Si", 0.125, 0.625, 0.3111], ["Si", 0.375, 0.875, 0.3111], ["Si", 0.625, 0.125, 0.3111], ["Si", 0.875, 0.375, 0.3111], ["Si", 0.625, 0.625, 0.3111], ["Si", 0.875, 0.875, 0.3111], ["Si", 0.0, 0.0, 0.2667], ["Si", 0.25, 0.25, 0.2667], ["Si", 0.0, 0.5, 0.2667], ["Si", 0.25, 0.75, 0.2667], ["Si", 0.5, 0.0, 0.2667], ["Si", 0.75, 0.25, 0.2667], ["Si", 0.5, 0.5, 0.2667], ["Si", 0.75, 0.75, 0.2667], ["Si", 0.125, 0.375, 0.2222], ["Si", 0.375, 0.125, 0.2222], ["Si", 0.125, 0.875, 0.2222], ["Si", 0.375, 0.625, 0.2222], ["Si", 0.625, 0.375, 0.2222], ["Si", 0.875, 0.125, 0.2222], ["Si", 0.625, 0.875, 0.2222], ["Si", 0.875, 0.625, 0.2222], ["Si", 0.0, 0.25, 0.1778], ["Si", 0.25, 0.0, 0.1778], ["Si", 0.0, 0.75, 0.1778], ["Si", 0.25, 0.5, 0.1778], ["Si", 0.5, 0.25, 0.1778], ["Si", 0.75, 0.0, 0.1778], ["Si", 0.5, 0.75, 0.1778], ["Si", 0.75, 0.5, 0.1778], ["Si", 0.125, 0.125, 0.1333], ["Si", 0.375, 0.375, 0.1333], ["Si", 0.125, 0.625, 0.1333], ["Si", 0.375, 0.875, 0.1333], ["Si", 0.625, 0.125, 0.1333], ["Si", 0.875, 0.375, 0.1333], ["Si", 0.625, 0.625, 0.1333], ["Si", 0.875, 0.875, 0.1333], ["Si", 0.9997, 0.0022, 0.0909], ["Si", 0.2478, 0.2489, 0.0889], ["Si", 0.9935, 0.5036, 0.0867], ["Si", 0.2467, 0.7536, 0.0879], ["Si", 0.4966, 0.0029, 0.0863], ["Si", 0.7451, 0.2538, 0.0879], ["Si", 0.497, 0.5005, 0.09], ["Si", 0.749, 0.7495, 0.087], ["Si", 0.1153, 0.3682, 0.0458], ["Si", 0.3676, 0.1287, 0.0405], ["Si", 0.1226, 0.8856, 0.0441], ["Si", 0.368, 0.6196, 0.0461], ["Si", 0.6147, 0.3777, 0.0428], ["Si", 0.8696, 0.1197, 0.0476], ["Si", 0.6224, 0.8756, 0.0427], ["Si", 0.8666, 0.6224, 0.0378], ["Si", 0.0018, 0.2273, 0.0019], ["Si", 0.2187, 0.03, 0.9944], ["Si", 0.9769, 0.7835, 0.0014], ["Si", 0.2549, 0.4765, 0.0033], ["Si", 0.4687, 0.2777, 0.9968], ["Si", 0.7672, 0.9863, 0.9992], ["Si", 0.5059, 0.7305, 0.0031], ["Si", 0.7052, 0.5174, 0.9929], ["O", 0.9569, 0.5214, 0.777], ["O", 0.7218, 0.4442, 0.9463], ["Lu", 0.4001, 0.114, 0.9069], ["O", 0.3949, 0.4618, 0.6892], ["Lu", 0.7964, 0.7421, 0.5606], ["Lu", 0.7396, 0.2443, 0.9317], ["O", 0.606, 0.4986, 0.8028], ["O", 0.7282, 0.0666, 0.9578], ["O", 0.8464, 0.5358, 0.8677], ["O", 0.8394, 0.0773, 0.5643], ["Lu", 0.2633, 0.1238, 0.7091], ["Lu", 0.6264, 0.4893, 0.8736], ["O", 0.1706, 0.1299, 0.5712], ["Lu", 0.11, 0.9549, 0.8049], ["Ti", 0.7404, 0.2171, 0.718], ["O", 0.1788, 0.8567, 0.607], ["Lu", 0.2632, 0.6721, 0.8188], ["Ti", 0.779, 0.9514, 0.7766], ["O", 0.0963, 0.2488, 0.8148], ["Lu", 0.9989, 0.2323, 0.752], ["O", 0.9622, 0.7523, 0.8779], ["Ti", 0.7799, 0.2602, 0.5654], ["Lu", 0.8972, 0.4592, 0.6576], ["O", 0.8199, 0.3096, 0.7863], ["Ti", 0.0942, 0.2183, 0.6125], ["Ti", 0.8263, 0.6964, 0.8506], ["O", 0.353, 0.9596, 0.6874], ["O", 0.638, 0.1097, 0.4532], ["O", 0.0477, 0.8155, 0.6936], ["Lu", 0.323, 0.0399, 0.5338], ["Lu", 0.5219, 0.786, 0.5144], ["O", 0.239, 0.8648, 0.846], ["O", 0.4377, 0.7491, 0.8328], ["O", 0.6047, 0.6329, 0.7239], ["O", 0.1325, 0.6105, 0.582], ["O", 0.7744, 0.2314, 0.5005], ["O", 0.7171, 0.0923, 0.6792], ["Ti", 0.4495, 0.6161, 0.6939], ["Lu", 0.7577, 0.4992, 0.7558], ["O", 0.1833, 0.5203, 0.96], ["O", 0.1373, 0.6264, 0.4636], ["O", 0.3097, 0.2569, 0.7599], ["Lu", 0.2428, 0.4991, 0.63], ["O", 0.2829, 0.9726, 0.7668], ["Lu", 0.9515, 0.714, 0.749], ["O", 0.1874, 0.2505, 0.6601], ["O", 0.4594, 0.1917, 0.6824], ["O", 0.7974, 0.8627, 0.7218], ["O", 0.4818, 0.953, 0.8847], ["O", 0.1106, 0.1348, 0.9808], ["O", 0.8524, 0.0923, 0.75], ["O", 0.4189, 0.0658, 0.5991], ["O", 0.6117, 0.6332, 0.9832], ["O", 0.4733, 0.9754, 0.4867], ["O", 0.9728, 0.4743, 0.4942], ["Lu", 0.3799, 0.8643, 0.6265], ["Lu", 0.4965, 0.7604, 0.8997], ["Lu", 0.5528, 0.5203, 0.5868], ["O", 0.6644, 0.904, 0.5542], ["Ti", 0.2721, 0.271, 0.8213], ["O", 0.841, 0.6031, 0.7001], ["Lu", 0.5441, 0.0063, 0.7098], ["O", 0.0693, 0.4113, 0.8885], ["Lu", 0.4219, 0.9523, 0.8183], ["O", 0.056, 0.7484, 0.9585], ["O", 0.163, 0.3736, 0.5796], ["O", 0.9181, 0.8841, 0.7967], ["O", 0.9849, 0.7892, 0.5564], ["O", 0.3617, 0.3808, 0.9823], ["O", 0.637, 0.2825, 0.8685], ["Lu", 0.0301, 0.587, 0.9167], ["O", 0.0819, 0.0702, 0.7306], ["O", 0.3899, 0.847, 0.5586], ["Lu", 0.0009, 0.4827, 0.5615], ["O", 0.3827, 0.1432, 0.8357], ["O", 0.0693, 0.5347, 0.6596], ["O", 0.7787, 0.6906, 0.7914], ["O", 0.7545, 0.8038, 0.4865], ["O", 0.299, 0.4336, 0.8284], ["Lu", 0.3252, 0.3924, 0.5362], ["O", 0.7081, 0.4013, 0.5669], ["Lu", 0.7099, 0.7349, 0.6731], ["O", 0.3371, 0.7384, 0.4843], ["Lu", 0.5706, 0.6991, 0.787], ["O", 0.305, 0.229, 0.4943], ["O", 0.0047, 0.0791, 0.6314], ["O", 0.8685, 0.237, 0.8692], ["Ti", 0.7411, 0.2083, 0.8294], ["O", 0.5209, 0.2256, 0.9503], ["O", 0.7289, 0.0458, 0.8263], ["Lu", 0.1325, 0.8648, 0.9034], ["O", 0.4502, 0.4658, 0.4886], ["O", 0.1781, 0.9313, 0.5172], ["O", 0.6676, 0.371, 0.7087], ["O", 0.6478, 0.1885, 0.6005], ["O", 0.9272, 0.3162, 0.5966], ["O", 0.6241, 0.6564, 0.5496], ["Lu", 0.2861, 0.4596, 0.9009], ["O", 0.4353, 0.3324, 0.5906], ["Lu", 0.711, 0.9965, 0.6128], ["Lu", 0.4827, 0.3307, 0.7347], ["O", 0.0677, 0.0252, 0.872], ["O", 0.1244, 0.1254, 0.4549], ["O", 0.1313, 0.7583, 0.7761], ["O", 0.4322, 0.7887, 0.9633], ["Ti", 0.4863, 0.2004, 0.6205], ["O", 0.5888, 0.9043, 0.7711], ["O", 0.1899, 0.6376, 0.8822], ["O", 0.9494, 0.9896, 0.4909], ["O", 0.8354, 0.8436, 0.6287], ["Lu", 0.0342, 0.9793, 0.5625], ["O", 0.6064, 0.6385, 0.4567], ["O", 0.2598, 0.9924, 0.9446], ["O", 0.6715, 0.7035, 0.8729], ["O", 0.8713, 0.5911, 0.6024], ["O", 0.3634, 0.5557, 0.5739], ["O", 0.9334, 0.2651, 0.9563], ["Lu", 0.2429, 0.8143, 0.7204], ["O", 0.3803, 0.6867, 0.7493], ["O", 0.2568, 0.2555, 0.8922], ["O", 0.4605, 0.5515, 0.8976], ["O", 0.8959, 0.2951, 0.6992], ["O", 0.6083, 0.1764, 0.7553], ["O", 0.32, 0.6985, 0.6645], ["Lu", 0.7613, 0.0088, 0.5054], ["Lu", 0.9602, 0.4063, 0.8323], ["Lu", 0.2143, 0.7556, 0.544], ["O", 0.5578, 0.628, 0.6439], ["Lu", 0.0298, 0.7263, 0.6266], ["O", 0.8706, 0.8819, 0.9856], ["Lu", 0.0612, 0.2059, 0.8996], ["Lu", 0.94, 0.9824, 0.6881], ["O", 0.5789, 0.8892, 0.6554]]}, "structure_after_r2scan": {"lattice_angstrom": [[10.88, 0.0, 0.0], [0.0, 10.88, 0.0], [0.0, 0.0, 30.599]], "sites_fractional": [["Si", 0.0241, 0.019, 0.4442], ["Si", 0.2394, 0.2189, 0.4468], ["Si", 0.0322, 0.5279, 0.4488], ["Si", 0.2535, 0.7182, 0.4413], ["Si", 0.5227, 0.0207, 0.4391], ["Si", 0.7411, 0.23, 0.4458], ["Si", 0.5142, 0.5187, 0.4452], ["Si", 0.7245, 0.7308, 0.4408], ["Si", 0.1335, 0.3769, 0.4055], ["Si", 0.3768, 0.1264, 0.398], ["Si", 0.1348, 0.8713, 0.4039], ["Si", 0.38, 0.6122, 0.3949], ["Si", 0.6309, 0.3779, 0.4043], ["Si", 0.882, 0.1255, 0.3994], ["Si", 0.6241, 0.8727, 0.396], ["Si", 0.8815, 0.6241, 0.4033], ["Si", 0.0051, 0.256, 0.357], ["Si", 0.2506, 0.997, 0.3557], ["Si", 0.0024, 0.7534, 0.3574], ["Si", 0.2473, 0.4933, 0.3544], ["Si", 0.5043, 0.2557, 0.3564], ["Si", 0.7532, 0.0022, 0.3548], ["Si", 0.4974, 0.7485, 0.3534], ["Si", 0.7547, 0.5, 0.3572], ["Si", 0.125, 0.125, 0.3111], ["Si", 0.375, 0.375, 0.3111], ["Si", 0.125, 0.625, 0.3111], ["Si", 0.375, 0.875, 0.3111], ["Si", 0.625, 0.125, 0.3111], ["Si", 0.875, 0.375, 0.3111], ["Si", 0.625, 0.625, 0.3111], ["Si", 0.875, 0.875, 0.3111], ["Si", 0.0, 0.0, 0.2667], ["Si", 0.25, 0.25, 0.2667], ["Si", 0.0, 0.5, 0.2667], ["Si", 0.25, 0.75, 0.2667], ["Si", 0.5, 0.0, 0.2667], ["Si", 0.75, 0.25, 0.2667], ["Si", 0.5, 0.5, 0.2667], ["Si", 0.75, 0.75, 0.2667], ["Si", 0.125, 0.375, 0.2222], ["Si", 0.375, 0.125, 0.2222], ["Si", 0.125, 0.875, 0.2222], ["Si", 0.375, 0.625, 0.2222], ["Si", 0.625, 0.375, 0.2222], ["Si", 0.875, 0.125, 0.2222], ["Si", 0.625, 0.875, 0.2222], ["Si", 0.875, 0.625, 0.2222], ["Si", 0.0, 0.25, 0.1778], ["Si", 0.25, 0.0, 0.1778], ["Si", 0.0, 0.75, 0.1778], ["Si", 0.25, 0.5, 0.1778], ["Si", 0.5, 0.25, 0.1778], ["Si", 0.75, 0.0, 0.1778], ["Si", 0.5, 0.75, 0.1778], ["Si", 0.75, 0.5, 0.1778], ["Si", 0.125, 0.125, 0.1333], ["Si", 0.375, 0.375, 0.1333], ["Si", 0.125, 0.625, 0.1333], ["Si", 0.375, 0.875, 0.1333], ["Si", 0.625, 0.125, 0.1333], ["Si", 0.875, 0.375, 0.1333], ["Si", 0.625, 0.625, 0.1333], ["Si", 0.875, 0.875, 0.1333], ["Si", 0.0018, 0.0005, 0.091], ["Si", 0.2492, 0.2479, 0.0892], ["Si", 0.9946, 0.5036, 0.0871], ["Si", 0.2475, 0.7535, 0.0881], ["Si", 0.4973, 0.0027, 0.0868], ["Si", 0.7459, 0.2535, 0.0887], ["Si", 0.4966, 0.5011, 0.0904], ["Si", 0.75, 0.7495, 0.0871], ["Si", 0.1182, 0.3692, 0.0467], ["Si", 0.37, 0.1288, 0.0403], ["Si", 0.1249, 0.8844, 0.0434], ["Si", 0.3696, 0.6217, 0.0462], ["Si", 0.6164, 0.3778, 0.044], ["Si", 0.871, 0.12, 0.0489], ["Si", 0.6233, 0.8766, 0.0435], ["Si", 0.8702, 0.6232, 0.0377], ["Si", 0.0043, 0.2279, 0.0043], ["Si", 0.2207, 0.0305, 0.9948], ["Si", 0.9776, 0.7856, 0.0008], ["Si", 0.2584, 0.4777, 0.0046], ["Si", 0.4715, 0.2801, 0.9974], ["Si", 0.7687, 0.9875, 0.0009], ["Si", 0.5086, 0.732, 0.0037], ["Si", 0.7072, 0.519, 0.9956], ["O", 0.9269, 0.5653, 0.7957], ["O", 0.7208, 0.4431, 0.9494], ["Lu", 0.4042, 0.1148, 0.9081], ["O", 0.3971, 0.4623, 0.6872], ["Lu", 0.8061, 0.7426, 0.5595], ["Lu", 0.7443, 0.2454, 0.9343], ["O", 0.6534, 0.5293, 0.8098], ["O", 0.7299, 0.0678, 0.9593], ["O", 0.8602, 0.5283, 0.8788], ["O", 0.8577, 0.0815, 0.5608], ["Lu", 0.2706, 0.1161, 0.7094], ["Lu", 0.6425, 0.4947, 0.8798], ["O", 0.1738, 0.1262, 0.5754], ["Lu", 0.1201, 0.9656, 0.8033], ["Ti", 0.737, 0.222, 0.716], ["O", 0.1894, 0.8577, 0.6066], ["Lu", 0.2765, 0.6672, 0.8214], ["Ti", 0.7778, 0.9337, 0.7766], ["O", 0.0998, 0.2615, 0.8123], ["Lu", 0.0046, 0.2395, 0.7489], ["O", 0.9682, 0.7526, 0.8705], ["Ti", 0.7908, 0.261, 0.562], ["Lu", 0.9154, 0.4734, 0.658], ["O", 0.8273, 0.3165, 0.7924], ["Ti", 0.0894, 0.2141, 0.6155], ["Ti", 0.8398, 0.6778, 0.8476], ["O", 0.3673, 0.954, 0.688], ["O", 0.6421, 0.1114, 0.4526], ["O", 0.0625, 0.815, 0.6948], ["Lu", 0.3305, 0.0426, 0.5343], ["Lu", 0.5289, 0.7868, 0.5136], ["O", 0.2444, 0.8637, 0.8445], ["O", 0.4481, 0.7505, 0.8346], ["O", 0.6208, 0.6374, 0.7252], ["O", 0.1415, 0.6116, 0.582], ["O", 0.7825, 0.2349, 0.4979], ["O", 0.6975, 0.1224, 0.6708], ["Ti", 0.4646, 0.6121, 0.6941], ["Lu", 0.7639, 0.4948, 0.7531], ["O", 0.1876, 0.5243, 0.9615], ["O", 0.1406, 0.6307, 0.4624], ["O", 0.3097, 0.2542, 0.7601], ["Lu", 0.2531, 0.5049, 0.6307], ["O", 0.2894, 0.9691, 0.7656], ["Lu", 0.9692, 0.7192, 0.7516], ["O", 0.1665, 0.2469, 0.6664], ["O", 0.452, 0.1903, 0.6786], ["O", 0.7666, 0.9003, 0.7151], ["O", 0.49, 0.9565, 0.8847], ["O", 0.1122, 0.1361, 0.9813], ["O", 0.8558, 0.1146, 0.7412], ["O", 0.4254, 0.065, 0.5985], ["O", 0.6143, 0.6342, 0.9842], ["O", 0.4834, 0.9785, 0.4882], ["O", 0.9819, 0.4775, 0.4949], ["Lu", 0.3927, 0.8662, 0.6252], ["Lu", 0.5156, 0.7638, 0.9005], ["Lu", 0.5646, 0.5184, 0.5863], ["O", 0.681, 0.9067, 0.5559], ["Ti", 0.2742, 0.2748, 0.8209], ["O", 0.8567, 0.6143, 0.7033], ["Lu", 0.5618, 0.0005, 0.7077], ["O", 0.0805, 0.4076, 0.8912], ["Lu", 0.4251, 0.9531, 0.8185], ["O", 0.0504, 0.7544, 0.9557], ["O", 0.1718, 0.3721, 0.5832], ["O", 0.9483, 0.9085, 0.7739], ["O", 0.9952, 0.7913, 0.555], ["O", 0.3655, 0.384, 0.9823], ["O", 0.6486, 0.2841, 0.8699], ["Lu", 0.0346, 0.5857, 0.9178], ["O", 0.0924, 0.0756, 0.7334], ["O", 0.3966, 0.8459, 0.5575], ["Lu", 0.0121, 0.4809, 0.5617], ["O", 0.3782, 0.1425, 0.836], ["O", 0.0853, 0.5492, 0.6627], ["O", 0.7802, 0.7639, 0.7944], ["O", 0.7545, 0.8049, 0.486], ["O", 0.3056, 0.4376, 0.829], ["Lu", 0.3326, 0.3885, 0.5377], ["O", 0.72, 0.4026, 0.5663], ["Lu", 0.7183, 0.739, 0.6721], ["O", 0.3425, 0.7404, 0.4829], ["Lu", 0.5804, 0.7066, 0.7879], ["O", 0.3057, 0.226, 0.4951], ["O", 0.9895, 0.079, 0.6351], ["O", 0.8808, 0.2345, 0.8737], ["Ti", 0.7589, 0.2094, 0.8332], ["O", 0.5252, 0.2283, 0.9509], ["O", 0.7527, 0.0461, 0.8215], ["Lu", 0.139, 0.8658, 0.9018], ["O", 0.4522, 0.4662, 0.4889], ["O", 0.1864, 0.9356, 0.5155], ["O", 0.6557, 0.378, 0.7117], ["O", 0.6575, 0.1786, 0.5895], ["O", 0.9352, 0.3163, 0.5982], ["O", 0.6311, 0.6585, 0.5501], ["Lu", 0.2947, 0.4607, 0.9029], ["O", 0.4525, 0.3243, 0.5883], ["Lu", 0.7408, 0.0005, 0.6131], ["Lu", 0.4753, 0.3201, 0.7288], ["O", 0.0772, 0.0299, 0.8711], ["O", 0.12, 0.131, 0.455], ["O", 0.1486, 0.7418, 0.7758], ["O", 0.4398, 0.7918, 0.9629], ["Ti", 0.5046, 0.1931, 0.6183], ["O", 0.5819, 0.9094, 0.7722], ["O", 0.1951, 0.6372, 0.8833], ["O", 0.9514, 0.9845, 0.4886], ["O", 0.8496, 0.8356, 0.6284], ["Lu", 0.0396, 0.9818, 0.5587], ["O", 0.6076, 0.6389, 0.4568], ["O", 0.2606, 0.995, 0.9444], ["O", 0.6916, 0.701, 0.877], ["O", 0.8835, 0.5919, 0.6019], ["O", 0.3744, 0.551, 0.5753], ["O", 0.9362, 0.2686, 0.9591], ["Lu", 0.2589, 0.8055, 0.7208], ["O", 0.3956, 0.678, 0.7494], ["O", 0.2646, 0.2578, 0.8943], ["O", 0.4691, 0.5557, 0.8982], ["O", 0.8863, 0.3415, 0.7082], ["O", 0.6053, 0.1713, 0.75], ["O", 0.3407, 0.6987, 0.6641], ["Lu", 0.7642, 0.0101, 0.5044], ["Lu", 0.9624, 0.4067, 0.8374], ["Lu", 0.2193, 0.7573, 0.5426], ["O", 0.577, 0.618, 0.6452], ["Lu", 0.0407, 0.735, 0.6264], ["O", 0.8707, 0.8836, 0.9862], ["Lu", 0.0725, 0.2054, 0.9045], ["Lu", 0.954, 0.9812, 0.6951], ["O", 0.5913, 0.8892, 0.6501]]}, "definitions": "The barrier for holes is the channel's valence edge less the insulator's, and that for electrons is the insulator's conduction edge less the channel's. By our own rule, the glass's valence edge passes over one filled level for every 20 anions, which in oxides usually puts it 0.2 to 0.7 eV under the highest, and with nitrogen can put it further. Its conduction edge passes over up to as many empty levels that are spread over fewer than ten atoms.", "run_times": ["r²SCAN and HSE06 on the channel's crystal in our DFT code (8 atoms): 26 s on 16 vCPUs (Intel Xeon).", "melt, quench and vibrations of the glass with PET-MAD, 6 runs (104 atoms): 2,195 to 2,573 s each on 4 vCPUs (AMD EPYC).", "r²SCAN relaxation of the glass in our DFT code, 6 runs (104 atoms): 209 to 984 s each on 16 vCPUs (AMD EPYC, Intel Xeon).", "levels of the glass in our DFT code, once with HSE06 and twice with dielectric-dependent PBE0, 6 runs (104 atoms): 580 to 1,068 s each on 16 vCPUs (AMD EPYC, Intel Xeon).", "melt and quench of the insulator on the channel with PET-MAD, 10 runs (221 atoms): 484 to 1,333 s each on 16 vCPUs (AMD EPYC, Intel Xeon).", "r²SCAN relaxation of the stack in our DFT code, 10 runs (221 atoms): 164 to 284 s each on 16 vCPUs (AMD EPYC)."]}